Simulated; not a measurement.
{"formula": "KNd(SO4)2·H2O", "space_group": "P2_1/c", "property": "point defect", "of": {"defect": "K vacancy"}, "method": {"name": "r²SCAN supercell at one k-point, searched from several starting structures in PBEsol, corrected for its size, and set against HSE06's band edges", "program": "VASP 6.6.1, with our DFT code for the band edges and the permittivity, and pydefect 0.10.1 for the correction", "known_error": "This sort of defect wasn't checked systematically, but donors' levels deeper than 0.1 eV were 0.4 eV from measured ones on average, and anion vacancies' 0.6 eV, and localised holes were up to 0.8 eV too deep; formation energies were 0.5 eV off for Schottky and Frenkel pairs, nearly all in halides, and a like calculation of neutral oxygen vacancies was 0.8 eV off."}, "notes": ["Charges from +1 to −1 were calculated, in a supercell of 120 atoms whose images lie 10.5 Å apart. There, at one mean-value k-point, away from Γ, VASP relaxed five defect structures with PBEsol, and then, with r²SCAN, the best at each charge that the defect held. A relaxation stops, often at its first step in the second functional, once it is predicted to gain under 4 meV more in the first or 8 meV in the second, and that gain is counted. One that runs out of steps may have up to 50 meV left. The size correction (after Kumagai and Oba) uses a static permittivity of 6.6 to 8.0 by axis.", "Aligned by the mean electrostatic potential, HSE06's valence-band top lies 0.83 eV below r²SCAN's, and its conduction-band bottom 0.33 eV above r²SCAN's, whose gap is 6.37 eV with the supercell's settings. The 4f electrons of Nd are held in the core, so any band edge, level or trapping that they would bring is left out. Unless it is said below, a deep level stays put while those edges move, so its depth changes by that edge's shift.", "The remaining notes are on the crystal's structure and ground state.", "Nd is calculated as trivalent, with its 4f electrons held in the core, so their moment and levels are left out. Its PAW file is pslibrary's, regenerated with an added f projector that was set by agreement with VASP.", "The gap in r²SCAN is usually too narrow, but the 4f levels that are left out, above all Pr's and Tb's, can really lie inside a wide gap, and make the real one narrower still."], "caution": "Some of these results are doubtful; see the notes after them.", "structure": {"cell": {"a": 10.061, "b": 8.497, "c": 10.285, "beta": 118.18}, "sites": [["K", "4e", 0.2149, 0.1845, 0.1907], ["Nd", "4e", 0.2653, 0.6602, 0.0363], ["H", "4e", 0.2734, 0.5147, 0.4254], ["H", "4e", 0.4015, 0.4937, 0.5868], ["S", "4e", 0.0467, 0.6313, 0.1771], ["S", "4e", 0.4822, 0.687, 0.8923], ["O", "4e", 0.0483, 0.746, 0.0688], ["O", "4e", 0.0668, 0.7112, 0.3122], ["O", "4e", 0.0994, 0.049, 0.3868], ["O", "4e", 0.1743, 0.5211, 0.2113], ["O", "4e", 0.3027, 0.5412, 0.5278], ["O", "4e", 0.3329, 0.6082, 0.8333], ["O", "4e", 0.4036, 0.0831, 0.6128], ["O", "4e", 0.4671, 0.6742, 0.2983], ["O", "4e", 0.4755, 0.2634, 0.9555]], "relaxed_in": "r²SCAN", "starting_structure": "a calculated one from the Materials Project"}, "values": {"host_band_gap_eV": 7.53, "stable_charges": [0, -1], "further_charges_may_be_stable": true, "transition_levels": [{"charges": "0/-1", "above_valence_band_eV": 1.73, "below_conduction_band_eV": 5.8, "kind": "hole localised at the defect"}], "formation_energy_with_fermi_level_at_valence_band_top_eV": {"0": 1.86, "-1": 3.59}, "formation_energy_with_fermi_level_in_mid_gap_eV": -0.18, "growth_for_these_energies": {"favours_the_defect": "most", "chemical_potentials_from_elements_at_0_K_eV": {"K": -3.88}, "in_equilibrium_with": ["O₂ gas at 1000 K and 1 bar", "solid H₂O from the Materials Project", "solid KNd(SO₄)₂ from the Materials Project", "solid (H₅O₂)₂(SO₄)·4H₂O from the Materials Project", "solid Nd₂(SO₄)₃·8H₂O from the Materials Project"]}, "opposite_growth": {"chemical_potentials_from_elements_at_0_K_eV": {"K": -2.89}, "in_equilibrium_with": ["H₂ gas at 1000 K and 1 bar", "solid H₂O from the Materials Project", "solid KNd(SO₄)₂ from the Materials Project", "solid Nd(OH)₃ from the Materials Project", "solid K₂SO₄ from the Materials Project"], "adds_to_formation_energy_eV": 0.99}, "unpaired_electrons": {"0": 1, "-1": 0}, "capture_of_a_carrier": {"charge_before": 0, "captures": "electron", "zero_phonon_line_eV": 5.8, "relaxation_energy_eV": 1.97, "mean_phonon_energy_meV": 74, "huang_rhys_factor": null, "classical_barrier_to_nonradiative_capture_eV": 1.86, "emission_peak_if_radiative_eV": 3.83, "emission_width_at_300_K_eV": 0.95}}, "ground_state": {"method": "r²SCAN", "program": "our DFT code", "energy_above_hull_meV_per_atom": 2, "magnetic_order_without_4f_moments": "none"}, "notes_on_the_results": {"notes": ["At the level (0/−1) the hole is localised on a pair of O that were 2.42 Å apart. Its energy is taken from the orbital that it empties, in the distorted cell with that orbital filled, since r²SCAN would spread it out, and moves with the valence-band top from r²SCAN to HSE06. It isn't known whether the defect can turn positive, since no starting structure put a second hole into the first one's distortion.", "At a charge of −1, its 9 nearest O (at first 2.78 to 3.15 Å away) move about 0.05 Å outwards, and its nearest H (at first 2.98 Å away) moves about 0.25 Å inwards. At a charge of 0 the defect has the localised hole. It is shared by two O, which close from 2.42 to 2.25 Å and hold 63% and 28% of its orbital.", "These energies put the crystal 2 meV per atom above its competing phases of other formulas, which is within the functional's error, so it is taken as level with them, which narrows the chemical potentials' range or fixes them.", "At a charge of 0 the defect can capture an electron from the conduction-band bottom, which frees 5.80 eV. The atoms then move, by 5.5 amu^½ Å in mass-weighted distance, and give 1.97 eV to phonons, so the emission peaks at 3.83 eV. Of that relaxation, 0.44 eV is the correction for the cell's size, mostly for the ions' polarisation beyond it. The motion and its forces are only those within the cell. By the forces that set off that motion, the phonons' mean energy is 74 meV, and so the Huang–Rhys factor is 27. That makes the band 0.90 eV wide at half its height in the cold, and 0.95 eV at 300 K. The two states' parabolas cross 1.9 eV up, which is the classical barrier to capture without light. Any error in HSE06's gap passes into these energies. Stiff modes rule the phonons' mean energy, and far softer ones the atoms' motion, so that Huang–Rhys factor can't be trusted. The electron is taken from its band's edge, though by this method it first traps itself in this crystal, by 0.92 eV, which would lower the zero-phonon line by as much. In our tests in GaN, this method's emission peaks were 0.15 to 0.9 eV too low.", "By this method a hole also traps itself in the perfect crystal, by 1.20 eV, so no more than the rest of its depth binds it to the defect.", "H₂ and O₂ are taken as no richer than at 1000 K and 1 bar, and all else is at 0 K. With the Fermi level less than 3.94 eV below the conduction-band bottom its energy is below zero, so it would form until it had pushed the Fermi level back.", "HSE06 often makes so wide a gap too narrow, by a few tenths of an eV or, in the widest, by over 2 eV, so levels may lie further from one edge or both than is given, and one just inside the true gap may be missed. The edges' error also passes into the formation energies of charged states, and of those with a shallow or localised carrier."]}, "run_times": {"this_property": ["Our DFT code, r²SCAN single point (60 atoms, 16 k-points): 17 s on 16 vCPUs (Intel Xeon).", "Our DFT code, HSE06 single point (60 atoms, 8 k-points): 2.2 min on 32 vCPUs (AMD EPYC).", "Our DFT code, r²SCAN single point with band energies (60 atoms, 36 k-points, bands at 4 k-points): 14 s on 16 vCPUs (AMD EPYC).", "Our DFT code, r²SCAN DFPT Γ-point phonons, permittivity and Born charges with their ground state (60 atoms, 16 k-points): 63 min on 16 vCPUs (AMD EPYC).", "pydefect, finite-size charge corrections, 13 runs: 2 to 9 s each on 4 vCPUs, summing to 50 s.", "Its runs, timed or not, include those on the perfect crystal, and any on an element, but not those behind its hull of competing phases."]}}